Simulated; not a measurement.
{"material": "amorphous SiO₂/largely crystalline HfO₂ with an oxide layer of 50% Al and 50% Eu", "family": "dipole layers between amorphous silica and largely crystalline hafnia", "design": {"dopant": "Eu", "codopant": "Al", "share": 50}, "added_cations_1e14_per_cm2": {"Al": 3.63, "Eu": 3.63}, "method": "Learned potentials made this structure. NEP89 quenched the two films, and PET-MAD relaxed them, and then, with every mass set to 25 u, melted the middle of the stack at 5000 K, held it at 3200 K for 4.5 ps, cooled it to 1400 K in 9 ps and then to 100 K, and relaxed it. r²SCAN in VASP at 420 eV (PAW, Γ point, dipole correction) then relaxed it for up to 12 steps, towards 0.12 eV/Å. Atoms tagged 0 stayed where the potentials put them, and those tagged 2 moved as one body. A threshold shift is the vacuum step of a blank, which is the same stack with a layer of HfO₂, less this stack's. The learned potential is poor for open 4f shells, so it melted Y in place of Eu, and only the DFT relaxation tells the two apart. There Eu is trivalent, with its 4f electrons held in the core, so their levels are left out of the gap. Our DFT code has no PAW file of Eu, Gd or Yb with 4f in the core, so VASP calculated these cells. The undoped ones are our DFT code's.", "check_against_measurements": "This method missed its check: for six elements, differences between mean shifts were 0.32 V off, where 0.25 was allowed and predicting no change gives 0.44. That supports a large change's direction, and not its size. The other quantities are unchecked. Measured with Al alone, in other stacks: +40 mV for each 10¹⁴/cm² (Suarez-Segovia et al., IEEE Electron Device Letters), and +0.12 V for 0.56 nm of its oxide (Zheng et al., IEEE Transactions on Electron Devices, 2022). No measured shift was compared for Eu.", "limits": "There is no silicon channel, gate metal or fixed charge, and the layer was put at the interface by hand. The potentials have no explicit long-range electrostatics. PET-MAD's energies favour large dipoles more than r²SCAN's do, so it probably exaggerates differences between layers. The slab's free faces can set its gap. The melt's height is fixed by an assumed volume for each oxide, which the added thickness mostly repeats.", "note": "This is one small glass. Its step scatters from glass to glass by 0.6 to 1.2 V, depending on the layer, so only the mean of many is a prediction. A state's shares are of its weight inside VASP's PAW spheres, and another division would give other shares.", "zero_of_the_shifts": "The blank only adds HfO₂ to HfO₂, which should shift nothing, yet its vacuum step lies 0.26 ± 0.05 V from that of the stack with no layer, for an unknown cause. So the zero of these shifts is unsure by about that much, and those from the blank were mostly more negative than the measured ones. This layer's mean shift is negative from the blank and positive from the stack with no layer, so the calculation doesn't show which way it moves a threshold.", "threshold_shift_of_all_cells_V": {"mean": -0.202, "standard_error": 0.072, "cells": 128, "mean_from_the_stack_with_no_layer": 0.062}, "r2SCAN": {"vacuum_step_hafnia_less_silica_eV": -1.348, "slab_gap_eV": 4.491, "highest_filled_state_shares": {"O": 0.9, "Si": 0.0, "Hf": 0.05, "Al": 0.0, "Eu": 0.05}, "lowest_empty_state_shares": {"O": 0.14, "Si": 0.0, "Hf": 0.85, "Al": 0.0, "Eu": 0.0}, "threshold_shift_V": -0.245, "largest_force_left_eV_per_angstrom": 0.11, "dopants": {"Al": {"effective_coordination_number": 4.12, "oxygen_bond_angstrom": 1.782, "share_of_its_oxygens_on_Si": 0.38, "share_of_its_oxygens_on_Hf": 0.69}, "Eu": {"effective_coordination_number": 4.85, "oxygen_bond_angstrom": 2.276, "share_of_its_oxygens_on_Si": 0.25, "share_of_its_oxygens_on_Hf": 0.8}}, "Si_O_Si_bridges": 42, "oxygens_on_one_Si": 12, "O_O_bonds": 0}, "structure_from_the_learned_potentials": {"cell_angstrom": [10.5, 10.5, 29.0], "elements": "O O O Si O Si O Si O O O Si Si O Si O Si O O Si O O O Si Si O O O Si Si O Si O Si O Si O Si O Si O O Si O Si O O O O Si O O O O O O O O O O Si O Si O Si O O O O O Si O O O O O Hf O Hf Hf Hf Hf O O O O Hf O O Hf O O Hf O O Hf O O Hf O O O Hf O O O O Hf O Hf Hf O O O Hf O Hf O Hf O Hf O O Hf O O O O O O O O O O Hf Hf O Hf O Hf O O Hf O O Al O Eu Eu Eu Al Eu O O Al O Al O O O O O O O", "tags": "00010110010111000001011011011100011010101001101101001010110000110101000111112111221121212222221222112111212122122211121211122221211211212212211211111111111111111111", "positions_angstrom": [[5.747, 2.725, 7.731], [1.735, 3.892, 5.762], [0.318, 4.396, 7.909], [5.969, 3.313, 9.182], [6.294, 5.914, 7.591], [7.611, 4.626, 12.965], [2.297, 4.304, 10.004], [0.259, 4.372, 6.281], [9.318, 0.576, 5.5], [8.354, 3.741, 11.769], [5.131, 6.697, 5.495], [9.736, 10.403, 11.552], [0.739, 4.384, 9.485], [0.198, 9.986, 14.702], [8.843, 1.992, 6.161], [10.344, 5.91, 5.878], [7.461, 5.685, 8.693], [9.013, 8.357, 6.14], [1.593, 8.544, 7.864], [6.667, 9.494, 11.806], [6.5, 4.325, 5.54], [5.961, 10.025, 10.429], [9.736, 0.621, 10.111], [5.953, 2.95, 6.142], [2.901, 8.039, 8.82], [6.225, 7.935, 11.994], [3.918, 0.04, 8.727], [10.378, 5.388, 10.62], [9.928, 3.886, 11.467], [4.72, 0.561, 10.151], [9.634, 3.344, 5.671], [9.035, 6.769, 6.342], [1.346, 0.962, 8.533], [3.562, 5.356, 9.858], [7.026, 3.712, 14.126], [6.416, 5.857, 5.961], [0.547, 9.381, 11.715], [2.049, 9.017, 6.382], [5.52, 2.032, 10.1], [10.226, 0.905, 8.564], [7.02, 6.485, 10.033], [4.352, 7.884, 7.834], [3.193, 3.701, 6.49], [2.656, 6.44, 9.044], [5.946, 6.519, 11.275], [0.735, 9.336, 5.524], [2.831, 8.637, 10.29], [6.44, 2.332, 16.48], [9.304, 1.963, 7.73], [7.79, 1.434, 16.525], [8.743, 6.346, 7.915], [9.842, 10.011, 7.837], [0.007, 3.075, 10.166], [4.4, 3.028, 5.577], [8.36, 9.459, 11.727], [3.531, 5.275, 6.971], [4.838, 4.449, 9.43], [6.318, 5.335, 12.291], [7.236, 1.981, 5.826], [2.794, 10.474, 6.489], [9.833, 9.723, 6.237], [7.792, 6.409, 5.387], [10.065, 0.964, 14.398], [0.485, 2.222, 14.862], [3.943, 6.858, 6.597], [9.762, 0.987, 12.77], [7.516, 4.09, 9.01], [8.607, 1.106, 15.185], [2.828, 7.73, 5.784], [3.059, 2.506, 7.612], [2.815, 0.906, 7.842], [5.434, 9.686, 15.818], [3.493, 5.127, 18.334], [2.208, 0.174, 19.737], [0.444, 7.803, 17.937], [2.287, 8.217, 16.098], [0.503, 5.562, 23.183], [4.464, 2.11, 14.658], [0.319, 4.665, 14.642], [0.546, 1.294, 19.413], [2.254, 8.226, 22.078], [7.502, 5.562, 23.183], [2.29, 2.756, 20.045], [2.291, 7.784, 19.782], [7.503, 6.815, 21.599], [5.917, 0.202, 19.364], [9.252, 8.226, 22.081], [5.8, 2.697, 19.743], [7.5, 4.091, 21.795], [5.749, 2.975, 22.085], [0.501, 9.341, 21.795], [9.251, 4.414, 23.61], [7.504, 0.31, 23.189], [7.5, 1.564, 21.607], [7.346, 7.867, 17.89], [0.502, 0.309, 23.189], [5.757, 9.663, 23.61], [2.252, 4.412, 23.612], [4.547, 0.1, 14.351], [3.89, 10.18, 18.026], [7.505, 9.343, 21.792], [5.728, 7.991, 19.946], [7.424, 6.511, 19.392], [9.704, 4.641, 16.255], [5.747, 1.607, 23.561], [9.182, 5.514, 19.54], [2.25, 6.855, 23.55], [9.506, 4.052, 18.118], [5.752, 6.858, 23.553], [4.001, 5.562, 23.181], [5.508, 4.029, 18.137], [3.999, 4.089, 21.793], [9.25, 9.661, 23.613], [9.254, 1.605, 23.561], [2.114, 9.142, 18.013], [9.177, 7.953, 19.954], [5.734, 9.269, 17.756], [2.25, 1.602, 23.564], [0.339, 6.69, 19.543], [5.75, 4.417, 23.607], [4.014, 1.182, 19.443], [7.416, 4.696, 18.063], [4.35, 7.604, 17.697], [2.25, 2.972, 22.088], [0.502, 6.814, 21.598], [4.002, 6.815, 21.597], [2.255, 9.66, 23.608], [5.657, 5.438, 19.628], [9.254, 6.856, 23.555], [9.24, 0.19, 19.647], [9.319, 2.764, 19.963], [0.502, 1.562, 21.606], [3.719, 2.607, 17.939], [2.084, 4.483, 15.579], [9.25, 2.974, 22.086], [4.153, 6.778, 19.513], [3.999, 1.563, 21.606], [5.755, 8.226, 22.078], [0.932, 4.987, 18.708], [4.004, 0.31, 23.188], [4.007, 9.342, 21.794], [0.946, 2.655, 17.873], [7.644, 1.359, 19.497], [0.502, 4.089, 21.796], [4.352, 6.299, 10.956], [2.243, 3.774, 18.612], [7.515, 0.052, 17.387], [2.412, 2.261, 15.979], [9.226, 9.156, 18.066], [3.324, 6.154, 16.247], [1.85, 9.39, 14.844], [10.154, 7.073, 12.376], [2.892, 9.369, 13.356], [3.568, 0.518, 11.298], [5.708, 3.281, 15.15], [2.771, 0.252, 15.468], [2.454, 9.652, 11.642], [0.82, 6.504, 13.93], [0.312, 3.886, 12.774], [5.014, 4.597, 16.146], [8.766, 5.719, 13.361], [6.066, 10.322, 13.037], [0.608, 10.418, 17.786], [8.615, 2.185, 17.716]]}, "structure_after_r2SCAN": {"cell_angstrom": [10.5, 10.5, 29.0], "elements": "O O O Si O Si O Si O O O Si Si O Si O Si O O Si O O O Si Si O O O Si Si O Si O Si O Si O Si O Si O O Si O Si O O O O Si O O O O O O O O O O Si O Si O Si O O O O O Si O O O O O Hf O Hf Hf Hf Hf O O O O Hf O O Hf O O Hf O O Hf O O Hf O O O Hf O O O O Hf O Hf Hf O O O Hf O Hf O Hf O Hf O O Hf O O O O O O O O O O Hf Hf O Hf O Hf O O Hf O O Al O Eu Eu Eu Al Eu O O Al O Al O O O O O O O", "tags": "00010110010111000001011011011100011010101001101101001010110000110101000111112111221121212222221222112111212122122211121211122221211211212212211211111111111111111111", "positions_angstrom": [[5.747, 2.725, 7.731], [1.735, 3.892, 5.762], [0.318, 4.396, 7.909], [5.989, 3.306, 9.183], [6.294, 5.914, 7.591], [7.65, 4.63, 12.855], [2.324, 4.291, 9.988], [0.259, 4.372, 6.281], [9.318, 0.576, 5.5], [8.36, 3.734, 11.652], [5.131, 6.697, 5.495], [9.77, 10.412, 11.49], [0.773, 4.357, 9.46], [0.294, 10.0, 14.577], [8.843, 1.992, 6.161], [10.344, 5.91, 5.878], [7.461, 5.685, 8.693], [9.013, 8.357, 6.14], [1.593, 8.544, 7.864], [6.734, 9.466, 11.722], [6.5, 4.325, 5.54], [6.009, 9.982, 10.344], [9.681, 0.644, 10.072], [5.953, 2.95, 6.142], [2.912, 8.033, 8.807], [6.249, 7.925, 11.972], [3.918, 0.04, 8.727], [10.385, 5.36, 10.53], [9.937, 3.868, 11.396], [4.775, 0.547, 10.12], [9.634, 3.344, 5.671], [9.035, 6.769, 6.342], [1.346, 0.962, 8.533], [3.576, 5.349, 9.85], [7.185, 3.675, 14.029], [6.416, 5.857, 5.961], [0.62, 9.458, 11.612], [2.049, 9.017, 6.382], [5.58, 2.011, 10.087], [10.226, 0.905, 8.564], [7.024, 6.487, 10.027], [4.352, 7.884, 7.834], [3.193, 3.701, 6.49], [2.657, 6.436, 9.044], [5.946, 6.51, 11.266], [0.735, 9.336, 5.524], [2.882, 8.647, 10.259], [6.552, 2.364, 16.379], [9.304, 1.963, 7.73], [7.905, 1.474, 16.39], [8.743, 6.346, 7.915], [9.842, 10.011, 7.837], [0.064, 3.033, 10.134], [4.4, 3.028, 5.577], [8.433, 9.397, 11.647], [3.531, 5.275, 6.971], [4.857, 4.443, 9.435], [6.289, 5.291, 12.255], [7.236, 1.981, 5.826], [2.794, 10.474, 6.489], [9.833, 9.723, 6.237], [7.792, 6.409, 5.387], [10.148, 0.979, 14.288], [0.564, 2.227, 14.736], [3.943, 6.858, 6.597], [9.782, 1.008, 12.678], [7.516, 4.09, 9.01], [8.686, 1.091, 15.05], [2.828, 7.73, 5.784], [3.059, 2.506, 7.612], [2.815, 0.906, 7.842], [5.592, 9.69, 15.678], [3.701, 5.161, 18.147], [2.427, 0.201, 19.543], [0.713, 7.83, 17.741], [2.455, 8.256, 15.922], [0.728, 5.575, 22.956], [4.631, 2.082, 14.491], [0.452, 4.76, 14.499], [0.758, 1.307, 19.214], [2.479, 8.239, 21.852], [7.727, 5.575, 22.956], [2.509, 2.776, 19.84], [2.511, 7.818, 19.606], [7.728, 6.828, 21.373], [6.102, 0.224, 19.237], [9.477, 8.238, 21.854], [6.017, 2.727, 19.531], [7.725, 4.104, 21.568], [5.974, 2.988, 21.858], [0.726, 9.354, 21.569], [9.476, 4.427, 23.384], [7.728, 0.323, 22.962], [7.725, 1.577, 21.381], [7.512, 7.878, 17.677], [0.727, 0.322, 22.963], [5.982, 9.676, 23.384], [2.477, 4.425, 23.386], [4.672, 0.084, 14.239], [4.106, 10.258, 17.834], [7.73, 9.356, 21.565], [5.928, 8.02, 19.725], [7.638, 6.536, 19.173], [9.895, 4.744, 16.123], [5.972, 1.62, 23.335], [9.4, 5.559, 19.322], [2.475, 6.868, 23.324], [9.707, 4.078, 17.958], [5.977, 6.87, 23.326], [4.226, 5.575, 22.954], [5.723, 4.058, 17.946], [4.224, 4.102, 21.566], [9.475, 9.674, 23.387], [9.479, 1.618, 23.335], [2.369, 9.172, 17.846], [9.397, 7.981, 19.72], [5.913, 9.295, 17.636], [2.474, 1.615, 23.337], [0.556, 6.726, 19.334], [5.974, 4.43, 23.38], [4.219, 1.227, 19.251], [7.626, 4.731, 17.874], [4.472, 7.694, 17.544], [2.475, 2.985, 21.861], [0.727, 6.827, 21.371], [4.227, 6.828, 21.371], [2.48, 9.673, 23.382], [5.874, 5.482, 19.401], [9.479, 6.868, 23.328], [9.458, 0.225, 19.397], [9.537, 2.785, 19.756], [0.727, 1.575, 21.379], [3.912, 2.656, 17.757], [2.23, 4.544, 15.331], [9.475, 2.987, 21.86], [4.356, 6.79, 19.317], [4.224, 1.576, 21.379], [5.98, 8.239, 21.852], [1.154, 5.024, 18.525], [4.229, 0.322, 22.962], [4.232, 9.355, 21.568], [1.118, 2.705, 17.708], [7.844, 1.362, 19.3], [0.727, 4.102, 21.569], [4.349, 6.3, 10.952], [2.454, 3.813, 18.424], [7.629, 0.114, 17.269], [2.545, 2.293, 15.81], [9.45, 9.174, 17.764], [3.533, 6.208, 16.007], [1.952, 9.402, 14.698], [10.138, 7.157, 12.176], [2.996, 9.324, 13.238], [3.634, 0.535, 11.274], [5.841, 3.253, 15.01], [2.904, 0.25, 15.293], [2.507, 9.681, 11.581], [0.854, 6.571, 13.748], [0.321, 3.891, 12.696], [5.198, 4.606, 15.959], [8.754, 5.78, 13.169], [6.18, 10.346, 12.925], [0.881, 10.467, 17.577], [8.783, 2.236, 17.524]]}, "run_times": ["melt and quench of 2 cells with the learned potential PET-MAD, 64 runs (164 atoms): 2,429 to 6,359 s each on 4 vCPUs (AMD EPYC, Intel Xeon).", "r²SCAN relaxation in VASP, 128 runs (164 atoms): 1,006 to 4,947 s each on 16 vCPUs (AMD EPYC, Intel Xeon).", "HSE06 single point in VASP, 4 runs (164 atoms): 1,212 to 1,855 s each on 16 vCPUs (AMD EPYC)."]}